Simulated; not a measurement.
{"formula": "Sc2Pt3Si2", "space_group": "Pbam", "property": "pair of antisites", "of": {"defect": "Pt and Si on each other's sites", "charge": 0}, "method": {"name": "r²SCAN supercell, relaxed in a fixed cell", "program": "dft", "known_error": "It wasn't checked against measurement; in our tests larger cells changed it by up to 0.52 eV, and may change it by more where the two atoms aren't neighbours or leave their sites."}, "notes": ["Two nearby atoms of unlike elements, from among Pt, Sc and Si, were exchanged in a supercell of 56 atoms that repeats every 10.3 Å, and all atoms were relaxed in the fixed cell.", "An element's sites are numbered in the order in which the structure lists them.", "The values leave out spin–orbit coupling."], "values": {"energy_to_exchange_two_nearby_atoms_eV": 2.41}, "structure": {"cell": {"a": 6.378, "b": 8.686, "c": 4.051}, "sites": [["Sc", "4g", 0.1087, 0.3305, 0], ["Pt", "2a", 0, 0, 0], ["Pt", "4h", 0.1911, 0.588, 0.5], ["Si", "4h", 0.0744, 0.8508, 0.5]], "relaxed_in": "r²SCAN", "starting_structure": "a measured one from the Crystallography Open Database"}, "ground_state": {"method": "r²SCAN", "program": "dft", "energy_above_hull_meV_per_atom": 0, "magnetic_order": "none"}, "notes_on_the_results": {"notes": ["The cheapest pair is Pt2–Si (2.40 Å), whose exchange takes 2.41 eV.", "The mean distance to the atoms that were nearest to each site goes from 2.48 to 2.49 Å with Si on Pt2's site (1 Pt and 2 Si, which end at 2.26 to 2.74 Å) and from 2.47 to 2.68 Å with Pt on Si's site (4 Pt and 1 Si, which end at 2.26 to 2.87 Å). Those atoms are each site's nearest before the swap, and needn't be so afterwards.", "A learned potential (PET-OMat) gave DFT its first guesses, and found no other low minimum by pushing the atoms around this pair, leaving aside any in which it goes back. Also relaxed: Pt1–Si (2.45 Å), 0.75 eV higher. That comparison is only on the relaxation's coarser k-points. Further pairs were relaxed only with that potential, which puts Pt2–Si (2.50 Å), Pt2–Si (2.55 Å), Pt2–Sc (2.87 Å) and 6 more higher, though it can misrank them."]}, "run_times": {"this_property": ["The learned potential PET-OMat, relaxations of a supercell with an antisite pair (56 atoms, 11 defect positions): 41 s on 16 vCPUs (AMD EPYC).", "r²SCAN relaxation in a fixed cell, 3 runs (56 atoms, 3×3×3 k-mesh): from 39 s (4 steps) to 88 s (6 steps) on 16 vCPUs (AMD EPYC), summing to 3.2 min.", "r²SCAN single point, 5 runs (56 atoms): from 79 s to 2.2 min (both of those: 3×3×3 k-mesh, spin-polarised) on 16 vCPUs (AMD EPYC), summing to 8.2 min.", "r²SCAN single point, 2 runs (14 atoms): 10 s (108 k-points) and 40 s (768 k-points) on 4 vCPUs.", "Together these used 3.3 vCPU-hours.", "Its runs, timed or not, include those on the perfect crystal."]}}